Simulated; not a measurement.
{"material": "amorphous Hf₈₅Zr₁₅ oxide", "nominal_atomic_percent": {"Hf": 28.33, "O": 66.67, "Zr": 5.0}, "how_its_cells_were_made": "The learned potential PET-MAD-S 1.6 cooled 6 melts of about 99 atoms (starting temperature 4200 to 4400 K) at 93 to 97 K/ps, with its pressure corrected to DFT's, to 45% of their starting temperature, and then to 300 K in a few ps. VASP, in r²SCAN+rVV10 without spin, then relaxed each glass's atoms and volume at 0 K. Springs kept the hot anions from pairing. So fast a quench leaves more disorder than a real glass has, and the composition may really crystallise or unmix.", "cell": "Number 2 of 6. One cell's values scatter about the glass's.", "atoms_in_the_cell": {"Hf": 28, "O": 66, "Zr": 5}, "structure": {"method": "A learned potential's quench, last relaxed in r²SCAN+rVV10 by our DFT code.", "cubic_cell_side_angstrom": 10.634, "positions_angstrom": {"Hf": [[4.37, 8.69, 1.09], [3.85, 0.32, 3.45], [2.17, 7.62, 6.94], [3.1, 4.78, 4.25], [10.53, 5.64, 8.52], [5.57, 3.2, 5.36], [10.5, 9.22, 8.86], [8.0, 7.54, 10.59], [0.59, 9.08, 1.4], [5.62, 2.52, 9.17], [0.85, 10.4, 5.76], [8.08, 8.5, 6.56], [2.52, 2.81, 7.13], [5.51, 5.72, 2.02], [4.98, 7.89, 8.67], [6.6, 1.58, 1.96], [3.91, 5.23, 9.68], [8.42, 1.11, 4.87], [8.02, 4.25, 3.73], [0.01, 4.68, 5.56], [7.29, 4.93, 7.63], [3.35, 2.75, 1.05], [0.99, 5.12, 1.58], [0.83, 2.18, 3.45], [2.09, 7.49, 3.6], [2.77, 0.22, 9.12], [5.12, 10.37, 6.42], [6.67, 9.15, 3.38]], "O": [[6.03, 3.21, 7.31], [8.66, 1.62, 6.76], [6.37, 9.01, 7.59], [7.1, 4.5, 5.54], [0.73, 7.44, 8.62], [5.52, 7.75, 2.42], [10.13, 0.12, 1.58], [8.64, 5.92, 9.29], [1.07, 5.64, 3.75], [2.8, 9.19, 2.34], [8.5, 8.66, 8.75], [6.83, 1.19, 10.62], [3.78, 3.88, 5.97], [9.49, 5.47, 1.95], [1.89, 8.79, 5.21], [9.57, 2.8, 9.94], [5.04, 4.35, 3.66], [9.45, 0.42, 9.18], [4.99, 4.0, 0.48], [7.2, 3.74, 9.42], [7.04, 2.4, 4.07], [0.05, 5.08, 10.41], [7.14, 5.91, 3.14], [6.06, 0.77, 8.13], [7.07, 5.91, 0.6], [4.84, 9.5, 4.48], [4.64, 1.96, 2.44], [2.96, 6.54, 5.3], [4.79, 1.29, 5.07], [0.63, 6.26, 6.53], [7.11, 10.3, 5.52], [0.86, 1.52, 6.77], [9.23, 5.66, 4.63], [1.22, 10.03, 10.31], [3.99, 8.77, 7.1], [1.42, 1.77, 9.28], [9.9, 9.39, 6.66], [1.39, 7.09, 1.5], [3.53, 0.96, 7.38], [3.83, 3.52, 8.62], [7.66, 0.24, 2.97], [2.13, 0.79, 4.35], [8.03, 8.26, 1.91], [1.02, 3.98, 7.78], [2.46, 4.47, 0.24], [3.51, 6.19, 2.74], [3.84, 9.25, 9.82], [5.74, 6.02, 8.5], [0.01, 3.04, 1.72], [3.24, 6.64, 8.39], [9.94, 8.29, 0.1], [1.97, 1.33, 1.66], [9.68, 3.07, 4.32], [0.12, 8.34, 3.29], [1.55, 3.4, 5.09], [8.04, 6.65, 6.9], [2.31, 3.64, 2.68], [6.38, 8.78, 10.24], [7.62, 3.34, 1.79], [10.25, 0.57, 4.36], [4.02, 1.45, 10.24], [7.96, 8.14, 4.54], [1.58, 9.69, 7.71], [9.33, 4.24, 7.28], [5.34, 10.27, 1.96], [4.5, 6.84, 0.19]], "Zr": [[0.18, 1.47, 0.35], [8.62, 4.39, 0.26], [7.38, 10.42, 9.23], [10.03, 2.3, 8.01], [9.12, 7.1, 3.2]]}}, "density": {"method": "The volume that VASP's r²SCAN+rVV10 gave after the learned potential's quench.", "known_error": "It was 4% from the measured density (root mean square) in 45 oxide glasses and dense films.", "g_per_cm3": 8.99}, "thermal_conductivity": {"method": "Calculated by the harmonic theory of Allen and Feldman, in r²SCAN+rVV10 without spin, by our plane-wave PAW DFT code. That relaxed the cell's atoms again at its volume, to 0.003 eV/Å, and found its force constants by perturbation theory, at 500 eV and Γ. They were interpolated to 4×4×4 wavevectors, with the long-ranged forces of the Born charges. A mode's diffusivity sums its couplings to the others by the heat flux, and we gave that sum's delta function a Gaussian's standard deviation of 1.1 meV, which is four spacings of the lower half of the modes. The modes have Bose–Einstein statistics, and the structure is frozen at every temperature. Anharmonicity, the long free paths of sound waves, any electrons' heat and a film's interfaces are left out.", "known_error": "It usually reads low, and it failed its check on films. For about 55 bulk oxide glasses at room temperature, it gave a median 0.8 of the measured value, and 0.65 to 1.1 for eight in ten. About a quarter of those were measured as diffusivities, which we multiplied by our own heat capacities. For 19 oxide and nitride films the median was 0.8 too, but that range was 0.5 to 1.6, and it predicted the changes between one laboratory's films no better than assuming none. In–Zn and In–Ga–Zn oxides read 0.45 to 0.75, and no oxide of Hf or Zr could be checked. Other temperatures are nearly unchecked, and the cold values can be much lower still, as Si₃N₄'s was at 100 K.", "at_300_k_w_per_m_k": 0.915, "along_x_y_and_z_at_300_k_w_per_m_k": [0.901, 0.931, 0.914], "by_temperature_w_per_m_k": {"100 K": 0.437, "150 K": 0.613, "200 K": 0.748, "250 K": 0.846, "300 K": 0.915, "400 K": 1.0, "500 K": 1.05, "600 K": 1.08}}, "dielectric_response": {"method": "Perturbation theory in r²SCAN+rVV10 by our DFT code, on a shifted 2×2×2 mesh, with the ions' part from the harmonic modes at Γ. One soft mode can dominate that part in a cell.", "known_error": "These weren't themselves checked against measurements. In 356 oxide cells both constants were a median 2% above those of a method in VASP, whose static constant erred by about 25% against measured oxides. That one was 1.6 to 1.8 times too high for five of nine films with much La or Zr, and only 0.4 to 0.6 of the four highest measured constants, those of Nb₂O₅, SrTa₂O₆, LaLuO₃ and a bismuth borate.", "electronic_dielectric_constant": 4.52, "static_dielectric_constant": 23.2, "mean_born_charges_e": {"Hf": 5.09, "O": -2.54, "Zr": 5.06}}, "run_times": ["r²SCAN+rVV10 relaxation, perturbation theory with a field and Allen–Feldman sums in our DFT code (99 atoms): 725 s on 16 vCPUs (AMD EPYC)."]}